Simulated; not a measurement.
{"material": "amorphous Al₀.₆Si₀.₄O₁.₀₃N₀.₄₄ on InP", "family": "amorphous insulators on silicon, germanium and other cubic channels", "design": {"channel": "InP", "host": "Al", "guest": "Si", "share": 0.4, "nitrogen": 0.3}, "what": "one cell of amorphous Al₀.₆Si₀.₄O₁.₀₃N₀.₄₄", "formula": "Al30N22O52Si20", "method": "Quenched from the melt with the learned potential PET-MAD, which also gave the vibrations, and relaxed with its cell in r²SCAN (our DFT code). The gap with vibrations is from one snapshot, so its difference from the gap at rest is noisy. A gap is at Γ. It passes over one filled level for every 20 anions, and up to as many empty ones that are spread over fewer than ten atoms. The optical permittivity is from r²SCAN in VASP.", "check_against_measurements": {"summary": "This method failed its check, against internal photoemission from one group on 12 channels and photoemission from seven groups on silicon. Between channels, a change in the insulator's conduction edge over the channel's valence edge was 0.68 eV off (root mean square), where 0.5 was allowed and predicting no change gives 0.70. A change of insulator was 0.69 eV off for electrons, against 0.64, and 0.87 for holes, against 0.92. Without silica, both were about twice as far off as predicting no change. Against internal photoemission, the conduction edges of insulators other than silica lay 0.5 eV too low on silicon, on average, and 0.5 eV too high on germanium. Barriers for holes were 0.7 eV too high on average, and Al₂O₃'s and HfO₂'s on silicon 0.9 to 2.3 eV too high. Nine of the alloy channels weren't compared, SiGe among them. The channel's gap, which the barrier for electrons subtracts, is unchecked, as are the density, the permittivity and the bonds.", "properties": {}}, "caveats": ["By our own rule, a cell is partly crystallised if its cations' strongest Bragg peak is over half a perfect crystal's. Glassy ones have 0.15 to 0.4 of it, and some lie between.", "The hybrid's gaps of these glasses can miss those of real films by about 2 eV either way. Silica's is 9.9 eV against a measured 8.9 (Afanas'ev and Stesmans, 2000)."], "quench_ps": 13.8, "partly_crystallised": false, "density_g_cm3": 2.746, "optical_permittivity_zz": 2.885, "gap_ev": {"r2scan": 3.426, "hse06": 4.34, "dielectric_dependent_pbe0": 5.937, "dielectric_dependent_pbe0_with_vibrations": 5.649}, "cations": {"Al": {"anions_around": 4.3, "median_bond_angstrom": 1.84}, "Si": {"anions_around": 4.0, "median_bond_angstrom": 1.671}}, "largest_force_left_ev_angstrom": 0.058, "structure_from_learned_potential": {"lattice_angstrom": [[11.541, 0.0, 0.0], [0.0, 11.541, 0.0], [0.0, 0.0, 11.541]], "sites_fractional": [["O", 0.3932, 0.3475, 0.0894], ["Si", 0.1649, 0.8241, 0.6664], ["N", 0.1971, 0.5509, 0.4501], ["Si", 0.6751, 0.9089, 0.0807], ["Si", 0.0391, 0.9645, 0.8411], ["Al", 0.6962, 0.6643, 0.4299], ["Al", 0.5474, 0.8756, 0.2934], ["O", 0.8511, 0.3094, 0.0955], ["O", 0.2984, 0.6127, 0.2262], ["O", 0.3451, 0.12, 0.5442], ["Al", 0.3869, 0.4824, 0.1802], ["Al", 0.1301, 0.2493, 0.6365], ["Si", 0.6779, 0.8383, 0.8846], ["Si", 0.6404, 0.0048, 0.7064], ["O", 0.8617, 0.6581, 0.4099], ["O", 0.6294, 0.8081, 0.4265], ["Al", 0.8791, 0.5756, 0.5437], ["O", 0.7427, 0.0254, 0.1191], ["Al", 0.6944, 0.6138, 0.7358], ["O", 0.2122, 0.3877, 0.1768], ["O", 0.405, 0.8357, 0.2542], ["Al", 0.9229, 0.804, 0.0207], ["Al", 0.2957, 0.5271, 0.9198], ["Si", 0.0996, 0.8613, 0.398], ["Al", 0.869, 0.0006, 0.3916], ["Al", 0.493, 0.1716, 0.563], ["Al", 0.5052, 0.4056, 0.4613], ["Si", 0.3408, 0.8695, 0.3753], ["O", 0.3856, 0.5706, 0.0408], ["O", 0.9929, 0.437, 0.2243], ["O", 0.4557, 0.2452, 0.7032], ["O", 0.2194, 0.6564, 0.9416], ["Al", 0.8292, 0.0453, 0.8505], ["N", 0.7619, 0.8007, 0.0049], ["O", 0.2331, 0.3489, 0.5725], ["O", 0.6476, 0.8196, 0.1876], ["O", 0.8915, 0.9799, 0.5405], ["Al", 0.9524, 0.74, 0.3074], ["N", 0.5226, 0.9039, 0.6749], ["N", 0.5719, 0.3179, 0.9253], ["N", 0.2513, 0.9412, 0.649], ["O", 0.8959, 0.7429, 0.1661], ["Al", 0.3323, 0.3369, 0.6989], ["Al", 0.3785, 0.9638, 0.7353], ["Si", 0.2324, 0.6536, 0.3504], ["Al", 0.7502, 0.6984, 0.146], ["N", 0.7632, 0.106, 0.3453], ["Si", 0.4974, 0.775, 0.747], ["O", 0.8205, 0.1806, 0.9121], ["O", 0.7406, 0.6373, 0.5918], ["O", 0.9573, 0.6669, 0.9291], ["N", 0.0983, 0.1129, 0.5642], ["O", 0.3603, 0.4812, 0.7844], ["O", 0.8616, 0.4271, 0.547], ["O", 0.6914, 0.6325, 0.2684], ["Al", 0.2539, 0.1325, 0.8789], ["O", 0.6224, 0.2207, 0.168], ["Si", 0.8707, 0.3274, 0.6431], ["Al", 0.1291, 0.634, 0.5688], ["Si", 0.2287, 0.0375, 0.5357], ["O", 0.7566, 0.5341, 0.8528], ["N", 0.5795, 0.2702, 0.4763], ["O", 0.2131, 0.6919, 0.6827], ["O", 0.823, 0.5356, 0.0898], ["O", 0.0801, 0.8144, 0.0213], ["O", 0.5658, 0.018, 0.2505], ["Al", 0.5507, 0.3218, 0.0834], ["O", 0.3691, 0.4099, 0.3713], ["O", 0.2442, 0.1938, 0.0296], ["O", 0.0326, 0.2204, 0.9632], ["N", 0.6279, 0.0579, 0.5665], ["O", 0.6306, 0.1147, 0.7902], ["O", 0.4498, 0.9346, 0.4345], ["Si", 0.176, 0.9208, 0.04], ["O", 0.3931, 0.8301, 0.8274], ["N", 0.1977, 0.411, 0.9478], ["N", 0.3069, 0.8582, 0.0446], ["Al", 0.6477, 0.4896, 0.2861], ["Al", 0.5686, 0.9163, 0.5203], ["O", 0.5867, 0.4992, 0.7327], ["N", 0.9685, 0.8947, 0.3445], ["Al", 0.8773, 0.5388, 0.9425], ["O", 0.5412, 0.451, 0.1874], ["O", 0.424, 0.4468, 0.5878], ["N", 0.15, 0.0183, 0.9216], ["O", 0.9441, 0.4009, 0.9134], ["Si", 0.0951, 0.3413, 0.2459], ["Al", 0.0906, 0.3323, 0.8557], ["Al", 0.4213, 0.9249, 0.9565], ["O", 0.5966, 0.5266, 0.4262], ["Si", 0.4569, 0.5319, 0.6915], ["Al", 0.0956, 0.7235, 0.8892], ["Al", 0.7146, 0.1774, 0.4841], ["Al", 0.1053, 0.1333, 0.0774], ["N", 0.0741, 0.8375, 0.7806], ["N", 0.8572, 0.196, 0.5792], ["N", 0.1151, 0.7343, 0.3174], ["Si", 0.8603, 0.4237, 0.1773], ["Al", 0.5139, 0.192, 0.8407], ["O", 0.0988, 0.7998, 0.5372], ["N", 0.7425, 0.9293, 0.7846], ["Al", 0.3053, 0.7014, 0.0776], ["N", 0.3977, 0.066, 0.8628], ["N", 0.2191, 0.9526, 0.4075], ["O", 0.4519, 0.6686, 0.6657], ["O", 0.7714, 0.4091, 0.2797], ["O", 0.9631, 0.0551, 0.752], ["Al", 0.6673, 0.3978, 0.828], ["Si", 0.9007, 0.2736, 0.9716], ["O", 0.9991, 0.5979, 0.6251], ["O", 0.7726, 0.3402, 0.7404], ["O", 0.3174, 0.7391, 0.4266], ["Si", 0.9537, 0.0867, 0.6018], ["O", 0.1412, 0.3353, 0.3776], ["O", 0.129, 0.0005, 0.1437], ["Si", 0.2416, 0.4129, 0.4409], ["Si", 0.6742, 0.1038, 0.2256], ["Si", 0.2578, 0.3328, 0.0522], ["O", 0.0093, 0.3226, 0.7059], ["N", 0.5767, 0.9113, 0.973], ["O", 0.062, 0.2191, 0.1938], ["O", 0.9278, 0.9495, 0.9337], ["N", 0.6171, 0.7272, 0.8116], ["N", 0.2135, 0.2488, 0.7747]]}, "structure_after_r2scan": {"lattice_angstrom": [[11.542, 0.18, 0.065], [0.18, 11.6, 0.363], [0.065, 0.363, 11.356]], "sites_fractional": [["O", 0.3928, 0.3351, 0.1004], ["Si", 0.1574, 0.8351, 0.6661], ["N", 0.1978, 0.5644, 0.4587], ["Si", 0.6748, 0.8975, 0.0722], ["Si", 0.0334, 0.9734, 0.8416], ["Al", 0.6949, 0.6587, 0.4283], ["Al", 0.5539, 0.8573, 0.292], ["O", 0.8419, 0.3065, 0.097], ["O", 0.2938, 0.6129, 0.2254], ["O", 0.3456, 0.1253, 0.5453], ["Al", 0.3821, 0.4702, 0.1911], ["Al", 0.1353, 0.2531, 0.6402], ["Si", 0.6828, 0.8341, 0.8742], ["Si", 0.6445, 0.0029, 0.6971], ["O", 0.8629, 0.6678, 0.4088], ["O", 0.6203, 0.7975, 0.428], ["Al", 0.8832, 0.5819, 0.5442], ["O", 0.724, 0.0101, 0.1297], ["Al", 0.6918, 0.6086, 0.7363], ["O", 0.2113, 0.3772, 0.1823], ["O", 0.4103, 0.8745, 0.2518], ["Al", 0.9267, 0.8016, 0.0117], ["Al", 0.2916, 0.5196, 0.9222], ["Si", 0.0984, 0.8721, 0.3892], ["Al", 0.8773, 0.0131, 0.393], ["Al", 0.493, 0.1789, 0.5572], ["Al", 0.499, 0.4157, 0.4607], ["Si", 0.3399, 0.8844, 0.3752], ["O", 0.3796, 0.5562, 0.043], ["O", 0.9894, 0.4245, 0.2192], ["O", 0.46, 0.2456, 0.7007], ["O", 0.2145, 0.6489, 0.9397], ["Al", 0.8148, 0.0542, 0.8434], ["N", 0.7654, 0.7938, 0.999], ["O", 0.2386, 0.3548, 0.5765], ["O", 0.6404, 0.806, 0.1798], ["O", 0.9098, 0.991, 0.5415], ["Al", 0.9531, 0.752, 0.3047], ["N", 0.529, 0.9117, 0.668], ["N", 0.5719, 0.3046, 0.9272], ["N", 0.2509, 0.9422, 0.6457], ["O", 0.8997, 0.7415, 0.1629], ["Al", 0.3353, 0.3403, 0.7041], ["Al", 0.3805, 0.9698, 0.7249], ["Si", 0.2323, 0.6648, 0.3475], ["Al", 0.7613, 0.6854, 0.14], ["N", 0.7766, 0.1232, 0.3402], ["Si", 0.5012, 0.7796, 0.7386], ["O", 0.8215, 0.1825, 0.9151], ["O", 0.7386, 0.6286, 0.5894], ["O", 0.96, 0.6631, 0.9198], ["N", 0.1027, 0.1261, 0.5635], ["O", 0.3566, 0.4816, 0.7844], ["O", 0.8754, 0.4353, 0.5368], ["O", 0.7007, 0.6222, 0.2674], ["Al", 0.2564, 0.1275, 0.8842], ["O", 0.5993, 0.1945, 0.1779], ["Si", 0.8733, 0.3322, 0.637], ["Al", 0.125, 0.6439, 0.5767], ["Si", 0.229, 0.0447, 0.5307], ["O", 0.7553, 0.5249, 0.8564], ["N", 0.5767, 0.2811, 0.4662], ["O", 0.1937, 0.6966, 0.7036], ["O", 0.8248, 0.5343, 0.0885], ["O", 0.0816, 0.8083, 0.0109], ["O", 0.5965, 0.9967, 0.3212], ["Al", 0.5467, 0.3099, 0.0884], ["O", 0.3627, 0.4209, 0.3669], ["O", 0.246, 0.1827, 0.0403], ["O", 0.0328, 0.2136, 0.9814], ["N", 0.6313, 0.0696, 0.5582], ["O", 0.6453, 0.1097, 0.7878], ["O", 0.4297, 0.9314, 0.463], ["Si", 0.1749, 0.9111, 0.0333], ["O", 0.396, 0.83, 0.8212], ["N", 0.1978, 0.4019, 0.9511], ["N", 0.3069, 0.8449, 0.0415], ["Al", 0.6459, 0.4841, 0.2873], ["Al", 0.5734, 0.9392, 0.4925], ["O", 0.5818, 0.5005, 0.7383], ["N", 0.9644, 0.9038, 0.3374], ["Al", 0.8813, 0.5365, 0.937], ["O", 0.5408, 0.4409, 0.1905], ["O", 0.423, 0.4569, 0.588], ["N", 0.1519, 0.014, 0.9134], ["O", 0.9472, 0.396, 0.9139], ["Si", 0.0954, 0.3349, 0.2563], ["Al", 0.0924, 0.3286, 0.8619], ["Al", 0.4215, 0.9144, 0.951], ["O", 0.5907, 0.5313, 0.4242], ["Si", 0.4538, 0.5378, 0.6912], ["Al", 0.0969, 0.7205, 0.8685], ["Al", 0.7175, 0.1924, 0.476], ["Al", 0.1088, 0.1282, 0.1007], ["N", 0.06, 0.8515, 0.774], ["N", 0.8561, 0.2067, 0.5717], ["N", 0.1154, 0.7478, 0.3126], ["Si", 0.8566, 0.4155, 0.1785], ["Al", 0.5209, 0.1832, 0.8403], ["O", 0.103, 0.8045, 0.5341], ["N", 0.7511, 0.9262, 0.7745], ["Al", 0.2958, 0.6882, 0.07], ["N", 0.4013, 0.0618, 0.859], ["N", 0.2131, 0.9652, 0.4017], ["O", 0.4503, 0.6754, 0.664], ["O", 0.7685, 0.3981, 0.2843], ["O", 0.9577, 0.0706, 0.7517], ["Al", 0.6671, 0.3916, 0.83], ["Si", 0.9003, 0.2684, 0.9764], ["O", 0.996, 0.6025, 0.634], ["O", 0.7703, 0.3468, 0.7313], ["O", 0.3206, 0.7468, 0.4123], ["Si", 0.9583, 0.1006, 0.5997], ["O", 0.1359, 0.3514, 0.3889], ["O", 0.1283, 0.9844, 0.1414], ["Si", 0.2367, 0.4262, 0.4448], ["Si", 0.6758, 0.0912, 0.2415], ["Si", 0.2599, 0.3211, 0.0595], ["O", 0.0085, 0.3199, 0.7057], ["N", 0.5792, 0.907, 0.9623], ["O", 0.072, 0.2069, 0.222], ["O", 0.9216, 0.9549, 0.9357], ["N", 0.6202, 0.7262, 0.807], ["N", 0.2162, 0.2503, 0.7804]]}, "run_times": ["r²SCAN and HSE06 on the channel's crystal in our DFT code (8 atoms): 28 s on 16 vCPUs (AMD EPYC).", "melt, quench and vibrations of the glass with PET-MAD, 6 runs (124 atoms): 3,126 to 3,215 s each on 4 vCPUs (AMD EPYC).", "r²SCAN relaxation of the glass in our DFT code, 6 runs (124 atoms): 217 to 723 s each on 16 vCPUs (AMD EPYC).", "levels of the glass in our DFT code, once with HSE06 and twice with dielectric-dependent PBE0, 6 runs (124 atoms): 172 to 326 s each on 16 vCPUs (AMD EPYC, Intel Xeon).", "melt and quench of the insulator on the channel with PET-MAD, 10 runs (272 atoms): 812 to 1,761 s each on 16 vCPUs (AMD EPYC, Intel Xeon).", "r²SCAN relaxation of the stack in our DFT code, 10 runs (272 atoms): 129 to 688 s each on 16 vCPUs (AMD EPYC, Intel Xeon)."]}